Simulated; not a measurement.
{"formula": "Ge7Si9", "space_group": "Pm", "property": "relaxed structure and formation energy", "method": {"name": "r²SCAN", "program": "dft", "known_error": "On alloys and other crystals with few anions or none in our tests, it missed measured formation enthalpies by 0.05 eV per atom and volumes by 1.5% on average. Its competing phases and elements may have used any of our builds. Put on one zero, their energies agreed within 0.13 meV per atom in nine of ten, but about one magnetic run in fifty ended in another state."}, "notes": ["A learned potential took the relaxation's first steps, and DFT finished it. No distortion of lower symmetry was looked for, except any that an order of spins or orbitals brings, so the crystal may be unstable against one.", "The hull is built from a list of measured and predicted phases of these elements, in the same method. Most of those were relaxed by a learned potential and then loosely by DFT, which in a few left the potential's cell as it was.", "A label such as Ge1 counts that element's sites, in the structure's order.", "The formation energy is relative to diamond Ge and diamond Si.", "Our list of phases has no other structure of this formula, so none was compared."], "caution": "Some of these results are doubtful; see the notes after them.", "structure": {"cell": {"a": 5.534, "b": 3.914, "c": 31.312, "beta": 89.98}, "sites": [["Ge", "1a", 0, 0, 0], ["Ge", "1a", -0.0007, 0, 0.2492], ["Ge", "1a", -0.0011, 0, 0.5006], ["Ge", "1a", -0.0005, 0, 0.7494], ["Ge", "1a", 0.7393, 0, 0.3125], ["Ge", "1a", 0.7395, 0, 0.5642], ["Ge", "1a", 0.751, 0, 0.0647], ["Ge", "1a", 0.7498, 0, 0.814], ["Ge", "1a", 0.9892, 0, 0.3768], ["Ge", "1b", 0.2397, 0.5, 0.8778], ["Ge", "1b", 0.24, 0.5, 0.6261], ["Ge", "1b", 0.2502, 0.5, 0.3763], ["Ge", "1b", 0.489, 0.5, 0.0646], ["Ge", "1b", 0.4895, 0.5, 0.813], ["Si", "1a", 0.7399, 0, 0.4392], ["Si", "1a", 0.7406, 0, 0.9384], ["Si", "1a", 0.7417, 0, 0.1875], ["Si", "1a", 0.7403, 0, 0.6878], ["Si", "1a", 0.9883, 0, 0.6268], ["Si", "1a", 0.9896, 0, 0.8776], ["Si", "1a", 0.9987, 0, 0.1275], ["Si", "1b", 0.2414, 0.5, 0.1279], ["Si", "1b", 0.2506, 0.5, 0.0006], ["Si", "1b", 0.2496, 0.5, 0.7493], ["Si", "1b", 0.2508, 0.5, 0.25], ["Si", "1b", 0.25, 0.5, 0.5007], ["Si", "1b", 0.4897, 0.5, 0.3122], ["Si", "1b", 0.4886, 0.5, 0.563], ["Si", "1b", 0.4982, 0.5, 0.1883], ["Si", "1b", 0.4989, 0.5, 0.4394], ["Si", "1b", 0.4983, 0.5, 0.6882], ["Si", "1b", 0.4992, 0.5, 0.9395]], "relaxed_in": "r²SCAN", "before_relaxation": {"source": "a calculated one from the Open Quantum Materials Database", "space_group": "Pm", "cell": {"a": 5.579, "b": 3.942, "c": 31.55, "beta": 90}, "sites": [["Ge", "1a", 0, 0, 0], ["Ge", "1a", 0.0004, 0, 0.2501], ["Ge", "1a", 0.0012, 0, 0.5009], ["Ge", "1a", 0.0008, 0, 0.75], ["Ge", "1a", 0.7389, 0, 0.3137], ["Ge", "1a", 0.7424, 0, 0.5652], ["Ge", "1a", 0.7518, 0, 0.0656], ["Ge", "1a", 0.752, 0, 0.8151], ["Ge", "1a", 0.9905, 0, 0.3781], ["Ge", "1b", 0.2404, 0.5, 0.8787], ["Ge", "1b", 0.2438, 0.5, 0.6273], ["Ge", "1b", 0.2536, 0.5, 0.3773], ["Ge", "1b", 0.4861, 0.5, 0.065], ["Ge", "1b", 0.49, 0.5, 0.8135], ["Si", "1a", 0.7386, 0, 0.4401], ["Si", "1a", 0.7398, 0, 0.9387], ["Si", "1a", 0.7411, 0, 0.1881], ["Si", "1a", 0.741, 0, 0.6886], ["Si", "1a", 0.9906, 0, 0.6281], ["Si", "1a", 0.9906, 0, 0.8787], ["Si", "1a", 0.9995, 0, 0.1287], ["Si", "1b", 0.2405, 0.5, 0.1288], ["Si", "1b", 0.2511, 0.5, 0.0004], ["Si", "1b", 0.2507, 0.5, 0.7498], ["Si", "1b", 0.2534, 0.5, 0.2509], ["Si", "1b", 0.2532, 0.5, 0.5013], ["Si", "1b", 0.4901, 0.5, 0.313], ["Si", "1b", 0.4905, 0.5, 0.5636], ["Si", "1b", 0.498, 0.5, 0.1891], ["Si", "1b", 0.5012, 0.5, 0.4406], ["Si", "1b", 0.5017, 0.5, 0.6896], ["Si", "1b", 0.5019, 0.5, 0.9401]]}}, "values": {"formation_energy_eV_per_atom": 0.008, "energy_above_hull_meV_per_atom": 8, "cohesive_energy_eV_per_atom": 4.31, "band_gap_eV": 0.66, "gap_is_direct": false, "least_direct_gap_eV": 0.83, "density_g_per_cm3": 3.73, "volume_Å3_per_atom": 21.2, "magnetic_order": "none", "dimensions_of_bonding": 3, "is_polar": true, "nearest_neighbours_Å": {"Si–Si": 2.35, "Ge–Si": 2.39}, "neighbours": {"Ge1, Ge2, Ge3, Ge4, Ge6 and Ge10": "3 Si at 2.40 to 2.41 Å and 1 Ge at 2.45 Å", "Ge5, Ge12 and Ge13": "2 Si at 2.40 to 2.41 Å and 2 Ge at 2.43 to 2.45 Å", "Ge7, Ge8, Ge9 and Ge14": "1 Si at 2.39 to 2.40 Å and 3 Ge at 2.43 to 2.45 Å", "Ge11": "4 Si (2 at 2.40 and 2 at 2.41 Å) [tetrahedron]", "Si1, Si11 and Si12": "2 Si at 2.35 to 2.37 Å and 2 Ge at 2.39 to 2.40 Å", "Si2, Si3, Si4, Si7, Si8, Si16, Si17 and Si18": "3 Si at 2.35 to 2.38 Å and 1 Ge at 2.40 to 2.41 Å", "Si5, Si6, Si9, Si10, Si13 and Si14": "1 Si at 2.35 to 2.36 Å and 3 Ge at 2.39 to 2.41 Å", "Si15": "4 Si (2 at 2.37 and 2 at 2.38 Å) [tetrahedron]"}, "lowest_mixture_of_other_formulas": [{"formula": "Si", "share_of_atoms": 0.562}, {"formula": "Ge", "share_of_atoms": 0.438}], "energy_above_that_mixture_meV_per_atom": 8}, "notes_on_the_results": {"notes": ["With a gap as narrow as this crystal's, r²SCAN can put the wrong valley lowest, as it does in Ge.", "No moments survive from a start with parallel spins.", "The band gap is indirect, from Γ to a point near k = (0, 0.44, 0.5). The least direct gap lies at a point near k = (0.04, 0, 0). Here k is in the reciprocal axes of the conventional cell.", "At its size, the gap in r²SCAN is typically 20 to 40% too narrow, by our tests, and can be under half the real one."]}, "run_times": {"relaxation_and_ground_state": ["The learned potential PET-MAD, first guess at the structure, which DFT may not use (32 atoms): 14 s on 4 vCPUs (AMD EPYC).", "r²SCAN single point, 2 runs (32 atoms): 22 s (20 k-points, spin-polarised) and 26 s (60 k-points) on 16 vCPUs (AMD EPYC).", "r²SCAN relaxation (32 atoms, 36 k-points, 5 steps): 31 s on 16 vCPUs (AMD EPYC).", "r²SCAN single point with band energies, 5 runs (32 atoms, 40 k-points): from 23 s (bands at 12 k-points) to 56 s (bands at 74 k-points) on 16 vCPUs (AMD EPYC), summing to 3.0 min.", "Together these used 70 vCPU-minutes."]}}